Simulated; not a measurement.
{"series": "Permittivity and gap: perovskite ATiO₃ with 6 Ba for A and 6 Zr for Ti in 8 formula units, with its cations in a quasi-random order, stress-free", "what_changes": "A", "about": "These values are gathered from the members' own records, and the series may have further members that aren't given here. A pair of members is compared in the methods that have both. The methods disagree on it if two put it in opposite orders, each by more than any stated margin, and it's otherwise too close to tell if one is within that margin. Signs are counted likewise. A percentage is null where the mean size is within the margin. Agreement between methods doesn't show that they're right.", "quantities": [{"quantity": "1000 over the mean static permittivity", "methods_and_checks": [{"for": ["Ca"], "about": "DFT in VASP at 0 K, in small ordered cells, from structures that the learned potential PET-MAD proposed. Each functional has its own relaxations. A ferroelectric cell's permittivity is that of one frozen domain. So a dopant or strain that makes it more polar can lower it here, and yet raise it at room temperature, by bringing the Curie point nearer. No such permittivity has a check against measurements. Of the checks against measurements that bear on such cells, r²SCAN+rVV10 passed 2 and missed 1, as the members' records say. It missed the check of changes with doping and alloying. A doped cell is one arrangement in one shape of cell, either of which can decide the sign of a change. Undoped CaTiO₃'s permittivity in r²SCAN+rVV10 is about 290 to 590 along its axes, against a measured 170 at room temperature (quoted by Železný and others)."}, {"for": ["Sr"], "about": "DFT in VASP at 0 K, in small ordered cells, from structures that the learned potential PET-MAD proposed. Each functional has its own relaxations. A ferroelectric cell's permittivity is that of one frozen domain. So a dopant or strain that makes it more polar can lower it here, and yet raise it at room temperature, by bringing the Curie point nearer. No such permittivity has a check against measurements. Of the checks against measurements that bear on such cells, r²SCAN+rVV10 passed 2 and missed 1, as the members' records say. It missed the check of changes with doping and alloying. A doped cell is one arrangement in one shape of cell, either of which can decide the sign of a change. Undoped SrTiO₃ is slightly ferroelectric here in r²SCAN+rVV10 and PBEsol, but not in the LDA, so a change that undoes this can raise its permittivity. The real crystal isn't polar even when cold, because of its ions' quantum motion, which is left out here."}], "members": [{"member": "Ca", "note": "As the cell repeats, its remaining Ca and Ti atoms form endless rows of sites under 4 Å apart. Its own record lists a doubt."}, {"member": "Sr", "note": "As the cell repeats, its remaining Sr and Ti atoms form endless rows of sites under 4 Å apart. By formal charges, its ions' shifts give a polarisation in µC/cm² of 8.2 in r²SCAN+rVV10, 8.6 in PBEsol and 7.8 in the LDA. Its own record lists a doubt.", "r²SCAN+rVV10": 15.2, "PBEsol": 13.0, "LDA": 16.9}]}, {"quantity": "the permittivity between fields of ±1 MV/cm along the most polarisable axis", "methods_and_checks": ["DFT in VASP at 0 K, in small ordered cells, from structures that the learned potential PET-MAD proposed. Each functional has its own relaxations. For such cells it has no check against measurements. A doped cell is one arrangement in one shape of cell, either of which can decide the sign of a change."], "members": [{"member": "Ca", "note": "As the cell repeats, its remaining Ca and Ti atoms form endless rows of sites under 4 Å apart. Its own record lists a doubt."}, {"member": "Sr", "note": "As the cell repeats, its remaining Sr and Ti atoms form endless rows of sites under 4 Å apart. Its own record lists a doubt.", "PBEsol": 84.4, "LDA": 66.8}]}, {"quantity": "the gap, in eV", "methods_and_checks": ["DFT in VASP at 0 K, in small ordered cells, from structures that the learned potential PET-MAD proposed. Each functional has its own relaxations, but for the hybrids and any G₀W₀, which are on the r²SCAN+rVV10 structures. Of the checks against measurements that bear on such cells, HSE06 passed 1 and missed none, as the members' records say. A doped cell is one arrangement in one shape of cell, either of which can decide the sign of a change."], "members": [{"member": "Ca", "note": "As the cell repeats, its remaining Ca and Ti atoms form endless rows of sites under 4 Å apart. Its own record lists a doubt.", "r²SCAN+rVV10": 3.36, "PBEsol": 2.93, "LDA": 2.94, "HSE06": 4.48, "dielectric-dependent hybrid": 4.75}, {"member": "Sr", "note": "As the cell repeats, its remaining Sr and Ti atoms form endless rows of sites under 4 Å apart. Its own record lists a doubt.", "r²SCAN+rVV10": 3.25, "PBEsol": 2.8, "LDA": 2.82, "HSE06": 4.35, "dielectric-dependent hybrid": 4.6}], "agreement": {"margin": 0.02, "all methods": {"on_each_member's_sign": {"agree": 2, "disagree": 0}, "on_each_pair's_order": {"agree": 1, "disagree": 0}}, "PBEsol against r²SCAN+rVV10": {"on_each_member's_sign": {"agree": 2, "disagree": 0}, "on_each_pair's_order": {"agree": 1, "disagree": 0}, "mean_difference": -0.44, "mean_absolute_difference_as_percent_of_the_mean_size": 13.3, "mean_absolute_difference_in_changes_between_members_as_percent_of_their_mean_size": 18.2}, "LDA against r²SCAN+rVV10": {"on_each_member's_sign": {"agree": 2, "disagree": 0}, "on_each_pair's_order": {"agree": 1, "disagree": 0}, "mean_difference": -0.425, "mean_absolute_difference_as_percent_of_the_mean_size": 12.9, "mean_absolute_difference_in_changes_between_members_as_percent_of_their_mean_size": 9.1}, "HSE06 against r²SCAN+rVV10": {"on_each_member's_sign": {"agree": 2, "disagree": 0}, "on_each_pair's_order": {"agree": 1, "disagree": 0}, "mean_difference": 1.11, "mean_absolute_difference_as_percent_of_the_mean_size": 33.6, "mean_absolute_difference_in_changes_between_members_as_percent_of_their_mean_size": 18.2}, "dielectric-dependent hybrid against r²SCAN+rVV10": {"on_each_member's_sign": {"agree": 2, "disagree": 0}, "on_each_pair's_order": {"agree": 1, "disagree": 0}, "mean_difference": 1.37, "mean_absolute_difference_as_percent_of_the_mean_size": 41.5, "mean_absolute_difference_in_changes_between_members_as_percent_of_their_mean_size": 36.4}}}]}